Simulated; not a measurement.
{"formula": "GaNbO4", "space_group": "C2/m", "property": "point defect", "of": {"defect": "N on O's site", "site": ["O", "4i", 0.3621, 0, 0.2979]}, "method": {"name": "HSE06 supercell at one k-point, with the atoms held where r²SCAN left them after a search in PBEsol, and corrected for its size", "program": "VASP 6.6.1, with our DFT code for the band gap and the permittivities, and pydefect 0.10.1 for the correction", "known_error": "Only two deep acceptors' levels were checked, which were 0.06 and 0.13 eV deeper than measured."}, "notes": ["Each charge's spin was chosen in PBEsol, at a k-point that splits degenerate levels, so a higher one may be the true one. Only the nearest neighbours are listed, so longer bonds may be left out.", "In such a compound of Nb, HSE06's gap may be too wide as well as too narrow, and the levels' depths err with it.", "The remaining notes are on the crystal's structure and ground state.", "In a wide-gap oxide of Ti, V, Nb, Ta, Mo or W, the gap in r²SCAN is typically 0 to 15% below the measured edge of absorption, by our tests."], "values": {"host_band_gap_eV": 5.12, "stable_charges": [1, 0, -1], "transition_levels": [{"charges": "+1/0", "above_valence_band_eV": 1.2, "below_conduction_band_eV": 3.92}, {"charges": "0/-1", "above_valence_band_eV": 2.19, "below_conduction_band_eV": 2.93}]}, "structure": {"cell": {"a": 12.491, "b": 3.795, "c": 6.622, "beta": 107.9}, "sites": [["Ga", "4i", 0.1976, 0, 0.316], ["Nb", "4i", 0.1035, 0, 0.7323], ["O", "4i", 0.0543, 0, 0.3649], ["O", "4i", 0.1379, 0, 0.0162], ["O", "4i", 0.259, 0, 0.6454], ["O", "4i", 0.3621, 0, 0.2979]], "relaxed_in": "r²SCAN", "starting_structure": "a measured one from the Crystallography Open Database"}, "ground_state": {"method": "r²SCAN", "program": "our DFT code", "energy_above_hull_meV_per_atom": 0, "magnetic_order": "none"}, "notes_on_the_results": {"notes": ["Charges from +1 to −1 were calculated, in a supercell of 72 atoms whose images lie 9.5 Å apart. There, at one mean-value k-point, away from Γ, VASP relaxed nine defect structures with PBEsol, and then, with r²SCAN, the best at each charge that the defect held. A relaxation stops, often at its first step in the second functional, once it is predicted to gain under 4 meV more in the first or 8 meV in the second, and that gain is counted. One that runs out of steps may have up to 50 meV left. The size correction (after Kumagai and Oba) uses a static permittivity of 11.7 to 18.9 by axis. Of three sites it is on the one that is lowest at a charge of −1, by 0.09 and 0.26 eV in PBEsol. Its other charges were started only there, and on another site its levels may differ. Of the four sites that O has, only three were calculated.", "VASP then ran HSE06 on three of the defect's structures and on the perfect cell, with the atoms held. Those are the states that were stable in r²SCAN or might become so, and the hybrid hasn't tested any other charge. The valence-band top is the perfect cell's highest level, moved by r²SCAN's step from its k-point to the true top, and the gap of 5.1 eV is HSE06's by our DFT code.", "As the Fermi level rises through the gap, the defect's charge goes from +1 to 0, then −1. (+1/0) lies 1.20 eV above the valence-band top and 3.92 eV below the conduction-band bottom. (0/−1) lies 2.19 eV above the valence-band top and 2.93 eV below the conduction-band bottom.", "Counting from the valence-band top, the study from r²SCAN's energies, in the same gap, has (+1/0) at 1.27 eV; (0/−1) at 2.20 eV.", "At a charge of −1, it has 2 Nb at 1.93 Å and 1 Ga at 2.03 Å, where O had 2 Nb at 1.97 Å and 1 Ga at 2.10 Å. At a charge of 0, with one unpaired electron and 63% of the atoms' spin on one N, it has 2 Nb at 2.03 Å and 1 Ga at 2.06 Å, where O had 2 Nb at 1.97 Å and 1 Ga at 2.10 Å. At a charge of +1, with two unpaired electrons and 62% of the atoms' spin on one N, it has 2 Nb at 2.08 Å, 1 Ga at 2.25 Å and 2 O at 2.53 Å, where O had 2 Nb at 1.97 Å, 1 Ga at 2.10 Å and 2 O at 2.53 Å.", "The remaining notes are on the crystal's structure and ground state.", "The crystal's relaxation began in space group C2 with 12 atoms in the primitive cell, and ended within 0.03 Å of the higher symmetry of space group C2/m."]}, "run_times": {"this_property": ["Our DFT code, r²SCAN single point (12 atoms, 72 k-points): 6 s on 4 vCPUs (AMD EPYC).", "Our DFT code, HSE06 single point with band energies (12 atoms, 36 k-points, bands at 6 k-points): 44 s on 16 vCPUs (AMD EPYC).", "Our DFT code, r²SCAN single point with band energies (12 atoms, 135 k-points, bands at 4 k-points): 9 s on 4 vCPUs (AMD EPYC).", "Our DFT code, r²SCAN DFPT Γ-point phonons, permittivity and Born charges with their ground state (12 atoms, 72 k-points, further k-points of its own for the field's response): 23 s on 16 vCPUs (AMD EPYC).", "pydefect, finite-size charge corrections, 11 runs: 2 to 3 s each on 4 vCPUs (AMD EPYC), summing to 27 s.", "Its runs, timed or not, include those on the perfect crystal, and the semilocal search for the defect's structures."]}}